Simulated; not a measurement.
{"material": "amorphous Ta₉₁Hf₉ oxide", "nominal_atomic_percent": {"Hf": 2.6, "O": 71.06, "Ta": 26.34}, "how_its_cells_were_made": "The learned potential PET-MAD-S 1.6 cooled 6 melts of about 99 atoms (starting temperature 4100 to 4500 K) at 91 to 99 K/ps, with its pressure corrected to DFT's, to 45% of their starting temperature, and then to 300 K in a few ps. VASP, in r²SCAN+rVV10 without spin, then relaxed each glass's atoms and volume at 0 K. Springs kept the hot anions from pairing. So fast a quench leaves more disorder than a real glass has, and the composition may really crystallise or unmix.", "cell": "Number 1 of 6. One cell's values scatter about the glass's.", "atoms_in_the_cell": {"Hf": 3, "O": 71, "Ta": 26}, "structure": {"method": "A learned potential's quench, last relaxed in r²SCAN+rVV10 by our DFT code.", "cubic_cell_side_angstrom": 11.052, "positions_angstrom": {"Hf": [[9.29, 6.67, 2.42], [5.97, 2.19, 6.76], [1.37, 10.23, 3.23]], "O": [[0.66, 5.14, 4.61], [10.79, 9.23, 7.77], [8.46, 0.37, 3.73], [2.11, 8.51, 8.01], [6.66, 2.07, 0.78], [3.75, 3.27, 4.64], [0.26, 10.52, 5.06], [8.49, 3.46, 0.12], [3.31, 5.13, 6.25], [3.81, 7.5, 6.13], [5.86, 4.46, 11.01], [6.33, 0.03, 7.22], [1.19, 4.84, 7.29], [2.38, 10.61, 6.6], [3.65, 4.61, 9.65], [7.86, 2.24, 5.98], [8.68, 6.12, 4.34], [4.66, 9.63, 4.71], [1.7, 0.29, 9.43], [1.68, 2.4, 6.11], [4.58, 7.13, 10.89], [10.65, 4.89, 1.77], [9.85, 3.56, 7.94], [2.82, 6.34, 3.72], [1.18, 7.14, 6.24], [7.95, 9.01, 5.86], [9.99, 2.37, 2.35], [5.74, 4.16, 6.5], [8.13, 8.47, 3.1], [1.02, 2.41, 0.14], [9.33, 7.56, 0.67], [4.11, 1.69, 10.45], [2.77, 8.93, 2.48], [8.63, 0.84, 8.43], [10.06, 7.09, 9.34], [10.23, 8.28, 5.36], [0.12, 1.06, 7.51], [7.58, 3.28, 3.24], [2.1, 8.84, 4.68], [4.28, 1.43, 2.03], [10.23, 2.48, 5.2], [6.76, 2.58, 8.79], [3.04, 3.83, 1.1], [9.21, 0.02, 6.17], [7.0, 8.54, 0.31], [5.36, 6.58, 4.49], [1.94, 8.66, 10.64], [10.45, 9.8, 2.9], [1.31, 6.46, 9.06], [10.65, 9.73, 10.36], [4.3, 9.92, 0.42], [2.02, 2.8, 8.76], [3.97, 1.39, 7.1], [6.66, 0.23, 10.31], [7.0, 6.7, 6.69], [2.69, 0.57, 3.99], [1.22, 11.04, 1.34], [7.77, 5.55, 1.7], [0.12, 7.12, 2.95], [2.27, 6.55, 1.27], [7.12, 6.34, 9.63], [8.06, 9.01, 8.82], [6.31, 10.69, 2.05], [1.88, 3.68, 3.23], [5.24, 4.16, 2.52], [4.59, 6.39, 8.11], [10.79, 4.48, 10.17], [9.65, 6.05, 7.08], [5.0, 7.97, 2.4], [9.79, 1.41, 10.75], [5.41, 1.28, 5.0]], "Ta": [[5.31, 5.97, 6.25], [5.2, 5.77, 9.87], [1.24, 5.67, 2.78], [3.74, 3.07, 2.76], [7.74, 1.77, 10.11], [6.85, 3.94, 1.53], [3.85, 7.86, 4.17], [7.93, 10.29, 7.4], [8.29, 7.68, 10.15], [10.77, 5.23, 8.43], [8.9, 2.16, 3.87], [2.88, 3.07, 10.45], [6.6, 8.9, 2.07], [10.37, 3.32, 0.62], [3.2, 8.12, 0.82], [0.55, 8.39, 9.28], [9.61, 1.97, 6.96], [0.41, 0.34, 10.79], [5.2, 0.47, 0.58], [2.04, 4.0, 5.28], [2.02, 1.27, 7.67], [8.7, 7.08, 5.87], [3.95, 0.2, 5.32], [2.45, 6.51, 7.4], [1.04, 9.09, 6.29], [9.49, 9.92, 4.5]]}}, "density": {"method": "The volume that VASP's r²SCAN+rVV10 gave after the learned potential's quench.", "known_error": "It was 4% from the measured density (root mean square) in 45 oxide glasses and dense films.", "g_per_cm3": 7.84}, "thermal_conductivity": {"method": "Calculated by the harmonic theory of Allen and Feldman, in r²SCAN+rVV10 without spin, by our plane-wave PAW DFT code. That relaxed the cell's atoms again at its volume, to 0.003 eV/Å, and found its force constants by perturbation theory, at 500 eV and Γ. They were interpolated to 4×4×4 wavevectors, with the long-ranged forces of the Born charges. A mode's diffusivity sums its couplings to the others by the heat flux, and we gave that sum's delta function a Gaussian's standard deviation of 1.1 meV, which is four spacings of the lower half of the modes. The modes have Bose–Einstein statistics, and the structure is frozen at every temperature. Anharmonicity, the long free paths of sound waves, any electrons' heat and a film's interfaces are left out.", "known_error": "It usually reads low, and it failed its check on films. For about 55 bulk oxide glasses at room temperature, it gave a median 0.8 of the measured value, and 0.65 to 1.1 for eight in ten. About a quarter of those were measured as diffusivities, which we multiplied by our own heat capacities. For 19 oxide and nitride films the median was 0.8 too, but that range was 0.5 to 1.6, and it predicted the changes between one laboratory's films no better than assuming none. In–Zn and In–Ga–Zn oxides read 0.45 to 0.75, and no oxide of Hf or Zr could be checked. Other temperatures are nearly unchecked, and the cold values can be much lower still, as Si₃N₄'s was at 100 K.", "at_300_k_w_per_m_k": 0.669, "along_x_y_and_z_at_300_k_w_per_m_k": [0.646, 0.667, 0.694], "by_temperature_w_per_m_k": {"100 K": 0.345, "150 K": 0.464, "200 K": 0.553, "250 K": 0.619, "300 K": 0.669, "400 K": 0.735, "500 K": 0.774, "600 K": 0.798}}, "dielectric_response": {"method": "Perturbation theory in r²SCAN+rVV10 by our DFT code, on a shifted 2×2×2 mesh, with the ions' part from the harmonic modes at Γ. One soft mode can dominate that part in a cell.", "known_error": "These weren't themselves checked against measurements. In 356 oxide cells both constants were a median 2% above those of a method in VASP, whose static constant erred by about 25% against measured oxides. That one was 1.6 to 1.8 times too high for five of nine films with much La or Zr, and only 0.4 to 0.6 of the four highest measured constants, those of Nb₂O₅, SrTa₂O₆, LaLuO₃ and a bismuth borate.", "electronic_dielectric_constant": 4.4, "static_dielectric_constant": 22.3, "mean_born_charges_e": {"Hf": 5.72, "O": -2.49, "Ta": 6.15}}, "run_times": ["r²SCAN+rVV10 relaxation, perturbation theory with a field and Allen–Feldman sums in our DFT code (100 atoms): 647 s on 16 vCPUs (AMD EPYC)."]}